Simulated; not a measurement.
{"formula": "Sc4GeAsS2", "space_group": "P2/m", "property": "optical response and colour of a metal", "method": {"name": "r²SCAN", "program": "dft", "known_error": "In our tests on 21 metals, its reflectance near 633 nm missed the measured one by 4 percentage points in the median, but by 19 to 28 in copper, TiN and AuAl₂, and in an earlier test by 38 in VN."}, "notes": ["The spectrum is that of independent particles, without local fields or spin–orbit coupling. The free electrons' damping isn't calculated, but taken as 0.1 eV. The transitions between bands are smeared by 0.1 eV, and their lifetimes, which would smooth peaks and dips, are left out.", "A reflectance is a flat surface's at normal incidence, and the colour is that of its mirror reflection in daylight. They and ε are means over polarisations. The film is free-standing and has that mean ε, and the sunlight is AM1.5G. The sphere is far smaller than the wavelength, and a value for a range is a mean over photon energy.", "The lowest plasmon is taken as the first energy at which ε₁ rises through zero with an ε₂ under 2, or under 5 if that zero is sharp. The strongest peak of energy loss can lie far higher. Over 8 eV ε₁ often grazes zero, so the plasmon can be many eV wide, and another zero could have counted. Its energy hasn't been tested against measurement."], "values": {"unscreened_plasma_energy_of_free_electrons_eV": 3.9, "polarisation_of_plasmon_and_onset": "none, as they are those of the mean ε", "lowest_plasmon_eV": 17.99, "interband_onset_eV": null, "reflectance_percent": {"450 nm": 36, "550 nm": 40, "633 nm": 39, "650 nm": 39}, "permittivity_at_633_nm": {"ε1": 6.6, "ε2": 12}, "interband_ε2": {"0.5 eV": 3.3, "0.75 eV": 4.6, "1 eV": 6.4, "1.25 eV": 8.2, "1.5 eV": 9.7, "2 eV": 12, "3 eV": 9.3, "5 eV": 7.1}, "colour_CIELAB": {"L*": 69, "a*": -1, "b*": 4, "C*": 4}, "sunlight_absorbed_by_an_opaque_piece_percent": 59, "daylight_through_a_10_nm_film_percent": 37, "width_of_hyperbolic_range_eV": 0.0, "absorption_of_a_small_sphere_in_water_um2_per_um3": {"400 to 700 nm": 16, "700 to 1350 nm": 8.3}, "mean_interband_ε2_from_800_to_2500_nm": 6.5}, "structure": {"cell": {"a": 6.573, "b": 3.79, "c": 6.581, "beta": 109.41}, "sites": [["Sc", "2m", 0.2477, 0, 0.7519], ["Sc", "2n", 0.2476, 0.5, 0.2488], ["Ge", "1a", 0, 0, 0], ["As", "1e", 0.5, 0.5, 0], ["S", "1f", 0, 0.5, 0.5], ["S", "1g", 0.5, 0, 0.5]], "relaxed_in": "r²SCAN", "starting_structure": "a calculated one from the Alexandria database"}, "ground_state": {"method": "r²SCAN", "program": "dft", "energy_above_hull_meV_per_atom": 10, "magnetic_order": "none"}, "notes_on_the_results": {"notes": ["The mean ε₁ first rises through zero at 0.96 eV, but with an ε₂ of 7.8 that is too damped to count as a plasmon. The lowest zero that is sharp, or has little loss, is the plasmon at 17.99 eV.", "Up to 8 eV, the mean ε₂ of the transitions between bands has a local peak of 12 at 2.1 eV. It is already over 1 at 0.3 eV, the lowest energy that is looked at, so no onset is given. A clear window, in which it stays under 1 just above the plasmon, is looked for only where the plasmon lies under 5 eV.", "At 633 nm, depending on the polarisation, the reflectance runs from 36 to 41%, a contrast of 5 points.", "Between 0.5 and 5 eV, a small sphere of it in water absorbs with its most prominent peak at 0.88 eV, where its cross-section for each volume is 13 μm² per μm³ and ε is −3.8 + 5.1i for the polarisation that absorbs most. By 5 eV that cross-section has risen further, to 47. The sphere's plasmon needs ε₁ near −3.5 and a small ε₂.", "From 6.82 eV to 7.21 eV, ε₁ is negative for one polarisation and positive for another, and that is the widest of several such stretches. But to count as hyperbolic it has to be larger in size than ε₂ in both, and no such range is 0.05 eV wide. Within that stretch it comes nearest at 7.00 eV, where ε is −1.3 + 5.0i along b and 0.61 + 5.7i perpendicular to the ab plane."]}, "run_times": {"this_property": ["r²SCAN single point with independent-particle optics (8 atoms, 384 k-points, 192-point k-mesh for the optics, 110 bands, k·p interpolation between the k-points): 93 s on 4 vCPUs (AMD EPYC)."]}}